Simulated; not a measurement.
{"formula": "RhIrPt", "space_group": "I4mm", "property": "orbital make-up of the electronic states", "method": {"name": "r²SCAN, with Löwdin's projections of the states", "program": "our DFT code", "known_error": "In our tests on 61 crystals, our DFT code and VASP agreed within 0.05 eV on a centre and 1 point on a share nine times in ten, but another choice of orbitals often changes a share by 10 to 60% of itself, and typically moves a centre by 0.1 eV, or by 0.3 for an early metal's d and 0.7 for a metal's p."}, "notes": ["Our DFT code projects the states on free atoms' orbitals, made orthogonal by Löwdin's method, and our own script averages over energy, so counts and shares are approximate.", "A shell's centre is the mean energy of the middle 80% of its filled states, over all its element's atoms, and its marks are the means around their 10% and 90% points. Its count includes its share of the bonds, so a formally empty shell has one too.", "Energies are from the Fermi level, and states are counted down to −12 eV. A shell may have gaps between its marks, so its centre is a mean and needn't be a level. Weight in a distant band can pull a mark far out, and the centre too.", "Densities of states are of both spins, and are converged to about 5%, except beside narrow peaks and in dips. Those at the Fermi level are averaged over about 0.1 eV, so beside a steep edge they take in its tail.", "The rest of the states lies in shells that aren't named, such as most elements' outer s, or in no orbital, as between the atoms. Most metals' empty p shells aren't projected on, so their neighbours' counts and shares take in part of that weight.", "These states are calculated without spin–orbit coupling, which would split Ir 5d and Pt 5d."], "structure": {"cell": {"a": 2.726, "c": 11.642}, "sites": [["Rh", "2a", 0, 0, 0], ["Ir", "2a", 0, 0, 0.3439], ["Pt", "2a", 0, 0, 0.6731]], "relaxed_in": "r²SCAN", "starting_structure": "a calculated one from the Alexandria database"}, "values": {"filled_shells": {"Rh 4d": {"electrons_per_atom": 8.1, "centre_eV": -3.25, "lower_mark_eV": -6.0, "upper_mark_eV": -0.7}, "Ir 5d": {"electrons_per_atom": 7.8, "centre_eV": -3.77, "lower_mark_eV": -6.6, "upper_mark_eV": -0.8}, "Pt 5d": {"electrons_per_atom": 8.9, "centre_eV": -3.96, "lower_mark_eV": -6.6, "upper_mark_eV": -1.2}}, "states_at_the_fermi_level_per_eV_per_atom": 1.33, "mean_states_per_eV_per_atom_in_ranges_from_the_fermi_level": {"−1.5 to 0 eV": 1.02, "−0.3 to 0 eV": 1.09, "0 to 0.3 eV": 1.65, "0 to 1.5 eV": 0.93}, "shares_at_the_fermi_level_percent": {"Ir 5d": 37, "Rh 4d": 37, "Pt 5d": 22, "the rest": 4}, "states_at_the_fermi_level_per_eV_per_atom_of_its_element": {"Rh 4d": 1.47, "Ir 5d": 1.49, "Pt 5d": 0.89}}, "ground_state": {"method": "r²SCAN", "program": "our DFT code", "energy_above_hull_meV_per_atom": 43, "magnetic_order": "none"}, "notes_on_the_results": {"notes": ["Within 1.5 eV of the Fermi level the density of states, per eV and atom and averaged over about 0.1 eV, is highest (1.78) at +0.30 eV. It stays above half of that from −0.33 to +0.72 eV. Within 1.5 eV of the Fermi level it is lowest (0.28) at the upper end of that range."]}, "run_times": {"this_property": ["Our DFT code, r²SCAN single point with density of states (3 atoms, 13×13×13 k-mesh, 25×25×25 k-mesh for the density of states): 77 s on 4 vCPUs (Intel Xeon)."]}}